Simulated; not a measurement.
{"subject": "Diffusion of one F adatom on Al(111)", "series": ["Adatoms on Al(111), in which the adatom changes", "F adatoms on metals' close-packed faces, in which the substrate's metal changes"], "substrate": "The cell has Al₆₄ and one adatom, in 11.28 × 11.28 Å at 60°, and is 22.4 Å high. It was cut from the fcc crystal (a = 3.990 Å in r²SCAN+rVV10), with close-packed rows along x, and its lowest 32 atoms are held. The clean slab was relaxed in each semilocal method, also from one random shake, which found nothing lower by over 0.02 eV. No other reconstruction was tried, whatever the real face does.", "method": {"r²SCAN+rVV10": "Plane-wave PAW in the DFT code, with a cutoff of 570 eV (the middle of a smooth one), 3 × 3 k-points centred on Γ, Gaussian smearing of 0.15 eV extrapolated to zero, and a dipole correction. Sites and saddles were run without spin, unless a test of each found a lower magnetic state. Each site and saddle is converged to 0.03 eV/Å on DFT's own forces, and each saddle's DFT curvature along its path is negative or nearly zero, unless a doubt says otherwise. Forces had an SCF tolerance of 1e-6 eV an atom, which is looser than the default. Each energy had the default, and the program's search for lower electronic states.", "PBEsol": "Converged in the same way at its own lattice constant (+0.6%), with a cutoff of 510 eV. Its points began at r²SCAN+rVV10's, and it had no search of its own for other sites or paths.", "RPBE": "Converged in the same way at its own lattice constant (+1.9%), with a cutoff of 510 eV. Its points began at r²SCAN+rVV10's, and it had no search of its own for other sites or paths.", "search": "The learned potential PET-MAD-S v1.6.0, corrected to this case's 13 r²SCAN+rVV10 points, proposed the structures. From 6 unlike places it found 2 sites and traced 2 paths between sites. Exchange with the surface's atoms isn't covered. Every energy here is DFT's, but which sites a saddle joins, and the stability of each point in other directions, rest on that corrected potential.", "left_out": "The energies have no zero-point or thermal part, and no spin–orbit coupling. The cell is neutral, and the surface has no defects but those named."}, "known_errors": ["Against 87 measured barriers on flat faces, mostly of metals, r²SCAN+rVV10's median error is 26% (0.08 eV), more often too high than too low, which misses our mark of 20%. Between cases that share an adatom or a substrate and differ by over 0.1 eV, it has the right order in 169 of 186 pairs, with a mean error of 47% of the mean difference. The measurements have errors too, and those of different laboratories sometimes differ severalfold. On the 67 that all three have, the median errors are 25% in r²SCAN+rVV10, 26% in PBEsol and 19% in RPBE.", "Against 26 measured adsorption energies of metal atoms, nearly all on metals, r²SCAN+rVV10's median error is 26% (0.53 eV; always guessing the measured median gives 15%), and it binds too strongly in 21. That misses our mark of 10%.", "A harder search from other starts, begun on another potential, was made for 24 random cases of this sort. It changed none of 31 barriers by over 0.03 eV, and 2 more had a value in only one of the searches. Rearranged structures are only met by chance, and it met one over 0.1 eV below the usual search's lowest in 1 of those cases. In one its lowest site was 1.6 eV (20%) higher.", "In 15 random cases on flat metals, two more layers with a finer k-mesh and more vacuum changed barriers by a mean of 0.01 eV (2% of their mean size) and at most 0.03 eV, and adsorption energies by a mean of 0.04 eV (1% or less of their mean size) and at most 0.14 eV. In 1 case the larger cell gave no barrier. In one more the two cells' lowest sites were unlike structures, 2.8 eV apart.", "In 11 random cases on flat metals, a wider cell changed barriers by a mean of 0.01 eV (3% of their mean size) and at most 0.07 eV, and adsorption energies by a mean of 0.04 eV (1% of their mean size) and at most 0.11 eV. In one more the two cells' lowest sites were unlike structures, 1.1 eV apart."], "meanings": "An adsorption energy is from the clean slab and the free atom, and is negative where the atom binds. A barrier for hopping is the highest saddle on the lowest route that was found from the adatom's lowest site to a copy of it, less that site's energy. A structure counts as rearranged, and not as a site, if an atom of the slab has left its place, or if the adatom lies over 2 Å below where it would touch the slab from above (by covalent radii).", "energies_eV": {"barrier for hopping, in the easiest direction": {"r²SCAN+rVV10": 0.234, "PBEsol": 0.182, "RPBE": 0.295}, "adsorption energy": {"r²SCAN+rVV10": -5.132, "PBEsol": -5.425, "RPBE": -4.95}}, "agreement_between_methods": ["The barrier for hopping spans 0.113 eV among these 3 methods, or 48% of their mean size.", "The adsorption energy spans 0.475 eV among these 3 methods, or 9% of their mean size.", "They agree on the sign of each energy that more than one of them gives."], "rates_per_second": {"about": "At 25, 100, 250 and 400 °C, for crossing one copy of that saddle from the site that its barrier counts from, by transition-state theory with no tunnelling or recrossing. Every method takes r²SCAN+rVV10's prefactors, which treat the adatom alone, on a held slab, as a quantum harmonic oscillator. The prefactors haven't been checked against measurements, and an error of 0.1 eV in a barrier changes a rate 49-fold at 25 °C and 5.6-fold at 400 °C.", "hopping, in the easiest direction": {"prefactor": "3.1e12, 3.0e12, 2.9e12, 2.8e12 (from vibrations of 2.8, 2.8 and 17.1 THz at the site, and 3.5 and 13.5 THz across the saddle)", "r²SCAN+rVV10": "3.4e8, 2.1e9, 1.6e10, 5.0e10", "PBEsol": "2.6e9, 1.0e10, 5.1e10, 1.2e11", "RPBE": "3.2e7, 3.1e8, 4.2e9, 1.8e10", "fastest_over_slowest": "81, 34, 12, 7"}}, "routes_in_r²SCAN+rVV10": {"barrier for hopping, in the easiest direction": "Routes of this height span the whole plane. On the corrected potential one of them has 2 moves, of 1.6 and 1.6 Å, and advances by (-2.8, 0.0) Å."}, "sites_and_saddles_in_r²SCAN+rVV10": {"lowest site": {"place": "the site atop an atom", "nearest_neighbours_A": "1 Al at 1.69", "height_over_the_clean_slab's_outermost_atom_A": 2.04, "most_displaced_atom_of_the_slab": "Al, by 0.36 Å", "adatom's_Hirshfeld_moment_muB": 0.0, "change_in_the_work_function_eV": 0.39, "atoms_around_the_adatom_A": "F 0.00 0.00 0.00; Al 0.00 0.00 -1.69; Al 1.42 2.45 -2.08; Al 2.84 0.00 -2.08; Al -1.43 2.45 -2.08; Al -2.84 0.00 -2.08; Al 1.41 -2.46 -2.08; Al -1.42 -2.46 -2.08"}, "saddle of the hop": {"energy_over_the_lowest_site_eV": 0.234, "place": "0.4 Å from a bridge", "nearest_neighbours_A": "1 Al at 1.76", "height_over_the_clean_slab's_outermost_atom_A": 1.53, "most_displaced_atom_of_the_slab": "Al, by 0.15 Å", "adatom's_Hirshfeld_moment_muB": 0.0, "change_in_the_work_function_eV": 0.11, "adatom's_rough_share_of_the_motion_along_the_path": 0.82, "atoms_around_the_adatom_A": "F 0.00 0.00 0.00; Al 0.63 -0.88 -1.40; Al -0.80 1.60 -1.50; Al -2.34 -0.90 -1.63; Al 2.08 1.64 -1.60; Al -0.82 -3.29 -1.54; Al 3.41 -0.84 -1.55; Al 0.59 0.76 -3.78; Al 2.00 -3.29 -1.52"}, "other site 1": {"energy_over_the_lowest_site_eV": 0.17, "place": "a bridge", "nearest_neighbours_A": "2 Al at 1.90", "height_over_the_clean_slab's_outermost_atom_A": 1.32, "most_displaced_atom_of_the_slab": "Al, by 0.23 Å", "adatom's_Hirshfeld_moment_muB": 0.0, "change_in_the_work_function_eV": -0.01, "atoms_around_the_adatom_A": "F 0.00 0.00 0.00; Al 0.86 -1.15 -1.25; Al -0.57 1.32 -1.25; Al -2.16 -1.25 -1.44; Al 2.34 1.35 -1.41; Al 0.82 0.48 -3.57; Al -3.38 1.28 -1.31; Al -0.58 -3.56 -1.31; Al 0.83 3.71 -1.32; Al 3.63 -1.13 -1.32; Al -0.57 -1.94 -3.62; Al -1.97 0.48 -3.63"}}, "clean_surface": {"work_function_eV": {"r²SCAN+rVV10": 4.14, "PBEsol": 4.09, "RPBE": 3.94}}, "free_atom": {"moment_muB": {"r²SCAN+rVV10": 1.0, "PBEsol": 1.0, "RPBE": 1.0}}, "run_times": ["r²SCAN+rVV10 relaxation of a bulk metal in the DFT code (1 atoms): 7 s on 8 vCPUs (AMD EPYC).", "r²SCAN+rVV10 relaxation of a clean slab (64 atoms): 74 s on 16 vCPUs (AMD EPYC).", "search for sites and paths on the learned potential PET-MAD-S v1.6.0 (65 atoms): 62 s on 8 vCPUs (Intel Xeon).", "r²SCAN+rVV10 single points that steer the search in the DFT code, 3 runs (65 atoms): 24 to 105 s each on 16 vCPUs (AMD EPYC, Intel Xeon).", "search for sites and paths on the learned potential PET-MAD-S v1.6.0, corrected to the DFT points so far, 4 runs (65 atoms): 112 to 256 s each on 8 vCPUs (AMD EPYC).", "r²SCAN+rVV10 points that settle a minimum, and its search for lower states, in the DFT code, 2 runs (65 atoms): 316 to 354 s each on 16 vCPUs (Intel Xeon).", "r²SCAN+rVV10 points that settle a saddle, and its search for lower states, in the DFT code (65 atoms): 191 s on 16 vCPUs (AMD EPYC).", "r²SCAN+rVV10 single point of a clean slab, with the search for lower states, in the DFT code (64 atoms): 110 s on 16 vCPUs (AMD EPYC).", "r²SCAN+rVV10 states of a free atom in the DFT code (1 atoms): 36 s on 8 vCPUs (AMD EPYC).", "r²SCAN+rVV10 single points for the adatom's vibrations in the DFT code, 2 runs (65 atoms): 111 to 133 s each on 16 vCPUs (AMD EPYC).", "PBEsol relaxation of a bulk metal in the DFT code (1 atoms): 5 s on 8 vCPUs (AMD EPYC).", "PBEsol relaxation of a clean slab, 2 runs (64 atoms): 7 to 40 s each on 16 vCPUs (AMD EPYC).", "PBEsol single point of a clean slab, with the search for lower states, in the DFT code (64 atoms): 74 s on 16 vCPUs (AMD EPYC).", "PBEsol states of a free atom in the DFT code (1 atoms): 11 s on 8 vCPUs (AMD EPYC).", "PBEsol points that settle a minimum, and its search for lower states, in the DFT code, 2 runs (65 atoms): 85 to 246 s each on 16 vCPUs (AMD EPYC, Intel Xeon).", "PBEsol points that settle a saddle, and its search for lower states, in the DFT code (65 atoms): 103 s on 16 vCPUs (Intel Xeon 6975P-C).", "RPBE relaxation of a bulk metal in the DFT code (1 atoms): 6 s on 8 vCPUs (AMD EPYC).", "RPBE relaxation of a clean slab, 2 runs (64 atoms): 7 to 44 s each on 16 vCPUs (AMD EPYC).", "RPBE single point of a clean slab, with the search for lower states, in the DFT code (64 atoms): 72 s on 16 vCPUs (AMD EPYC).", "RPBE states of a free atom in the DFT code (1 atoms): 22 s on 8 vCPUs (AMD EPYC 9755).", "RPBE points that settle a minimum, and its search for lower states, in the DFT code, 2 runs (65 atoms): 94 to 157 s each on 16 vCPUs (AMD EPYC, AMD EPYC 9755).", "RPBE points that settle a saddle, and its search for lower states, in the DFT code (65 atoms): 695 s on 16 vCPUs (Intel Xeon)."]}